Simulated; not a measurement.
{"formula": "Ca2Al5", "space_group": "C2/m", "property": "optical response and colour of a metal", "method": {"name": "r²SCAN", "program": "dft", "known_error": "In our tests on 21 metals, its reflectance near 633 nm missed the measured one by 4 percentage points in the median, but by 19 to 28 in copper, TiN and AuAl₂, and in an earlier test by 38 in VN."}, "notes": ["The spectrum is that of independent particles, without local fields or spin–orbit coupling. The free electrons' damping isn't calculated, but taken as 0.1 eV. The transitions between bands are smeared by 0.1 eV, and their lifetimes, which would smooth peaks and dips, are left out.", "A reflectance is a flat surface's at normal incidence, and the colour is that of its mirror reflection in daylight. They and ε are means over polarisations. The film is free-standing and has that mean ε, and the sunlight is AM1.5G. The sphere is far smaller than the wavelength, and a value for a range is a mean over photon energy.", "The lowest plasmon is taken as the first energy at which ε₁ rises through zero with an ε₂ under 2, or under 5 if that zero is sharp. The strongest peak of energy loss can lie far higher. Over 8 eV ε₁ often grazes zero, so the plasmon can be many eV wide, and another zero could have counted. Its energy hasn't been tested against measurement."], "values": {"unscreened_plasma_energy_of_free_electrons_eV": 4.39, "least_unscreened_plasma_energy_over_polarisations_eV": 3.4, "polarisation_of_plasmon_and_onset": "in the direction in which the crystal conducts best", "lowest_plasmon_eV": 13.02, "interband_onset_eV": null, "reflectance_percent": {"450 nm": 65, "550 nm": 63, "633 nm": 63, "650 nm": 63}, "permittivity_at_633_nm": {"ε1": -2.9, "ε2": 30}, "interband_ε2": {"0.5 eV": 48, "0.75 eV": 46, "1 eV": 31, "1.25 eV": 30, "1.5 eV": 26, "2 eV": 29, "3 eV": 17, "5 eV": 3.9}, "plasmonic_quality_−ε1/ε2_at_633_nm": 0.1, "colour_CIELAB": {"L*": 84, "a*": 0, "b*": -1, "C*": 1}, "sunlight_absorbed_by_an_opaque_piece_percent": 37, "daylight_through_a_10_nm_film_percent": 16, "width_of_hyperbolic_range_eV": 0.0, "absorption_of_a_small_sphere_in_water_um2_per_um3": {"400 to 700 nm": 10, "700 to 1350 nm": 4.1}, "mean_interband_ε2_from_800_to_2500_nm": 35}, "structure": {"cell": {"a": 11.134, "b": 4.382, "c": 6.913, "beta": 116.1}, "sites": [["Ca", "4i", 0.3494, 0, 0.223], ["Al", "2a", 0, 0, 0], ["Al", "4i", 0.0917, 0, 0.4258], ["Al", "4i", 0.351, 0, 0.7412]], "relaxed_in": "r²SCAN", "starting_structure": "a calculated one from the Alexandria database"}, "ground_state": {"method": "r²SCAN", "program": "dft", "energy_above_hull_meV_per_atom": 43, "magnetic_order": "none"}, "notes_on_the_results": {"notes": ["The free electrons' plasma energy is 4.39 eV (5.1 at 48° from c, 4.5 along b and 3.4 at 22° from a). The plasmon is given for light polarised in the direction in which the crystal conducts best. With the transitions between bands, the lowest plasmon lies at 13.02 eV, where that polarisation's ε₁ rises through zero and ε₂, with the free electrons' part, is 0.12.", "For light polarised in the direction in which the crystal conducts best, the ε₂ of the transitions between bands is already over 1 at 0.3 eV, the lowest energy that is looked at, so no onset is given. A clear window, in which it stays under 1 just above the plasmon, is looked for only where the plasmon lies under 5 eV.", "At 633 nm, by axis, ε is −20 + 28i at 42° from c, 1.8 + 37i along b and 9.8 + 26i at 16° from a. Depending on the polarisation, the reflectance runs from 54 to 73%, a contrast of 19 points.", "The absorption of a small sphere of it in water has no strong, clear peak between 0.5 and 5 eV, but rises to 112 μm² per μm³ by 5 eV. The sphere's plasmon needs ε₁ near −3.5 and a small ε₂.", "From 0.87 eV to 2.65 eV, ε₁ is negative for one polarisation and positive for another. But to count as hyperbolic it has to be larger in size than ε₂ in both, and no such range is 0.05 eV wide. Within that stretch it comes nearest at 1.82 eV, where ε is −18 + 33i at 50° from c and 14 + 27i at 24° from a."]}, "run_times": {"this_property": ["r²SCAN single point with independent-particle optics (7 atoms, 420 k-points, 73 bands, k·p interpolation between the k-points): 57 s on 4 vCPUs (AMD EPYC)."]}}